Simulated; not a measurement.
{"formula": "Ba5Nb4O15", "space_group": "P-3m1", "property": "electric field gradients and quadrupole couplings", "method": {"name": "r²SCAN", "program": "dft", "known_error": "In our tests on 74 crystals, 83 quadrupole couplings of various elements lay typically 10% from the measured ones, and within 25% four times in five, though small ones can be far off."}, "notes": ["The gradients are for atoms at rest. Vzz is the tensor's principal value of largest size. A coupling is the size of eQVzz/h, for the isotope's tabulated quadrupole moment Q (Stone, IAEA, INDC(NDS)-0833, 2021). A site's number counts its element's sites in the structure's order.", "The remaining notes are on the crystal's structure and ground state.", "In a wide-gap oxide of Ti, V, Nb, Ta, Mo or W, the gap in r²SCAN is typically 0 to 15% below the measured edge of absorption, by our tests."], "structure": {"cell": {"a": 5.811, "c": 11.821}, "sites": [["Ba", "1a", 0, 0, 0], ["Ba", "2d", "1/3", "2/3", 0.2083], ["Ba", "2d", "1/3", "2/3", 0.5708], ["Nb", "2c", 0, 0, 0.317], ["Nb", "2d", "1/3", "2/3", 0.8948], ["O", "3e", 0.5, 0, 0], ["O", "6i", 0.1634, 0.8366, 0.3871], ["O", "6i", 0.1696, 0.8304, 0.8082]], "relaxed_in": "r²SCAN", "starting_structure": "a measured one from the Crystallography Open Database"}, "values": {"sites": {"Ba1": {"Vzz_1e21_V_per_m2": -2.04, "asymmetry": 0.0, "isotope": "137Ba", "quadrupole_coupling_size_MHz": 11.7, "highest_NQR_line_MHz": 5.83}, "Ba2": {"Vzz_1e21_V_per_m2": -4.41, "asymmetry": 0.0, "isotope": "137Ba", "quadrupole_coupling_size_MHz": 25.2, "highest_NQR_line_MHz": 12.6}, "Ba3": {"Vzz_1e21_V_per_m2": 0.61, "asymmetry": 0.0, "isotope": "137Ba", "quadrupole_coupling_size_MHz": 3.5, "highest_NQR_line_MHz": 1.75}, "Nb1": {"Vzz_1e21_V_per_m2": 6.86, "asymmetry": 0.0, "Vzz_axis": "along c", "isotope": "93Nb", "quadrupole_coupling_size_MHz": 53.1, "highest_NQR_line_MHz": 8.85}, "Nb2": {"Vzz_1e21_V_per_m2": 2.87, "asymmetry": 0.0, "Vzz_axis": "along c", "isotope": "93Nb", "quadrupole_coupling_size_MHz": 22.2, "highest_NQR_line_MHz": 3.7}, "O1": {"Vzz_1e21_V_per_m2": 2.33, "asymmetry": 0.01, "isotope": "17O", "quadrupole_coupling_size_MHz": 1.44, "highest_NQR_line_MHz": 0.433}, "O2": {"Vzz_1e21_V_per_m2": -1.94, "asymmetry": 0.09, "isotope": "17O", "quadrupole_coupling_size_MHz": 1.2, "highest_NQR_line_MHz": 0.36}, "O3": {"Vzz_1e21_V_per_m2": 1.45, "asymmetry": 0.19, "isotope": "17O", "quadrupole_coupling_size_MHz": 0.899, "highest_NQR_line_MHz": 0.268}}}, "ground_state": {"method": "r²SCAN", "program": "dft", "energy_above_hull_meV_per_atom": 0, "magnetic_order": "none"}, "notes_on_the_results": {"notes": ["By Löwdin's projections, Nb1's d orbitals hold 3.14 electrons, and dxy + dx²−y² − (dxz + dyz)/2 − dz² is +0.11, with z along the axis of Vzz; Nb2's d orbitals hold 3.07 electrons, and dxy + dx²−y² − (dxz + dyz)/2 − dz² is +0.02, with z along the axis of Vzz. These counts move charge from anions to cations, so they compare only between sites with like neighbours, and to about 0.03 electron. A positive imbalance makes Vzz more positive, but uneven p orbitals, which aren't counted, often outweigh it."]}, "run_times": {"this_property": ["r²SCAN single point with electric field gradients (24 atoms, 196 k-points): 11 s on 16 vCPUs (AMD EPYC).", "r²SCAN single point (24 atoms, 196 k-points): 16 s on 16 vCPUs (AMD EPYC).", "Together these used 7.2 vCPU-minutes."]}}